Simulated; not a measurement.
{"series": "A free film of tetragonal (P4₂/nmc) HfO2 with (101) faces, 6 layers of cations thick, at its crystal's own lattice, with both faces ended alike", "what_changes": "the ending", "about": "These values are gathered from the members' own records, and the series may have further members that aren't given here. A pair of members is compared in the methods that have both. The methods disagree on it if two put it in opposite orders, each by more than any stated margin, and it's otherwise too close to tell if one is within that margin. Signs are counted likewise. A percentage is null where the mean size is within the margin. Agreement between methods doesn't show that they're right.", "quantities": [{"quantity": "the film's gap, in eV", "methods_and_checks": [{"for": ["bare"], "about": "Single points, in VASP unless another code is named, on r²SCAN+rVV10 structures that the learned potential PET-MAD searched, at 0 K with static nuclei. One-shot HSE06 is HSE06's energy and levels on r²SCAN+rVV10's orbitals, without self-consistency. The crystals' ionisation energies in HSE06, one-shot or self-consistent, against 9 from photoemission on oxides and GaN: 7% off on average (our mark is 10%), and 3 are too large in size; the changes between them are 71% off (mark 50%), and 24 of 27 go the right way. This missed our marks. A search with twice the effort, from another seed, found a lower form, by over 0.02 J/m², in 0 of 40 bare films that keep their phase. The largest gain was 0.00 J/m², or 0% of their mean surface energy. The records give the forms so found, but a film with no such start may have missed as much. One-shot gaps are wider than self-consistent ones by 10% in TiO2, 32% in CeO2, and within 5% of them in our other compounds that had both."}, {"for": ["2 × (H2O taken up) on each face"], "about": "Single points, in VASP unless another code is named, on r²SCAN+rVV10 structures that the learned potential PET-MAD searched, at 0 K with static nuclei. One-shot HSE06 is HSE06's energy and levels on r²SCAN+rVV10's orbitals, without self-consistency. The crystals' ionisation energies in HSE06, one-shot or self-consistent, against 9 from photoemission on oxides and GaN: 7% off on average (our mark is 10%), and 3 are too large in size; the changes between them are 71% off (mark 50%), and 24 of 27 go the right way. This missed our marks. A search with twice the effort, from another seed, found a lower form, by over 0.02 J/m², in 3 of 34 films with an ending or moved ions that keep their phase. The largest gain was 0.09 J/m², or 8% of their mean surface energy. The records give the forms so found, but a film with no such start may have missed as much. With hydrogen on the faces, the levels depend on which of several nearly tied arrangements is lowest. In 33 of our first 94 watered films with several forms, those within 0.1 eV of each other differed by over 0.5 eV in the vacuum's step, and by up to 1.9 eV, or 30% of an ionisation energy. One-shot gaps are wider than self-consistent ones by 10% in TiO2, 32% in CeO2, and within 5% of them in our other compounds that had both."}], "members": [{"member": "bare", "r²SCAN+rVV10": 4.76, "one-shot HSE06": 5.97}, {"member": "2 × (H2O taken up) on each face", "note": "A film that we count as having left this phase is 0.08 J/m² lower in r²SCAN+rVV10.", "r²SCAN+rVV10": 4.72, "one-shot HSE06": 5.99}], "agreement": {"margin": 0.05, "one-shot HSE06 against r²SCAN+rVV10": {"on_each_member's_sign": {"agree": 2, "disagree": 0}, "on_each_pair's_order": {"agree": 0, "disagree": 0, "too_close_to_tell": 1}, "mean_difference": 1.24, "mean_absolute_difference_as_percent_of_the_mean_size": 26.2, "mean_absolute_difference_in_changes_between_members_as_percent_of_their_mean_size": null}}}, {"quantity": "the crystal's ionisation energy through the film's faces, as their mean, in eV", "methods_and_checks": [{"for": ["bare"], "about": "Single points, in VASP unless another code is named, on r²SCAN+rVV10 structures that the learned potential PET-MAD searched, at 0 K with static nuclei. One-shot HSE06 is HSE06's energy and levels on r²SCAN+rVV10's orbitals, without self-consistency. The crystals' ionisation energies in HSE06, one-shot or self-consistent, against 9 from photoemission on oxides and GaN: 7% off on average (our mark is 10%), and 3 are too large in size; the changes between them are 71% off (mark 50%), and 24 of 27 go the right way. This missed our marks. A search with twice the effort, from another seed, found a lower form, by over 0.02 J/m², in 0 of 40 bare films that keep their phase. The largest gain was 0.00 J/m², or 0% of their mean surface energy. The records give the forms so found, but a film with no such start may have missed as much. One-shot gaps are wider than self-consistent ones by 10% in TiO2, 32% in CeO2, and within 5% of them in our other compounds that had both."}, {"for": ["2 × (H2O taken up) on each face"], "about": "Single points, in VASP unless another code is named, on r²SCAN+rVV10 structures that the learned potential PET-MAD searched, at 0 K with static nuclei. One-shot HSE06 is HSE06's energy and levels on r²SCAN+rVV10's orbitals, without self-consistency. The crystals' ionisation energies in HSE06, one-shot or self-consistent, against 9 from photoemission on oxides and GaN: 7% off on average (our mark is 10%), and 3 are too large in size; the changes between them are 71% off (mark 50%), and 24 of 27 go the right way. This missed our marks. A search with twice the effort, from another seed, found a lower form, by over 0.02 J/m², in 3 of 34 films with an ending or moved ions that keep their phase. The largest gain was 0.09 J/m², or 8% of their mean surface energy. The records give the forms so found, but a film with no such start may have missed as much. With hydrogen on the faces, the levels depend on which of several nearly tied arrangements is lowest. In 33 of our first 94 watered films with several forms, those within 0.1 eV of each other differed by over 0.5 eV in the vacuum's step, and by up to 1.9 eV, or 30% of an ionisation energy. One-shot gaps are wider than self-consistent ones by 10% in TiO2, 32% in CeO2, and within 5% of them in our other compounds that had both."}], "members": [{"member": "bare", "r²SCAN+rVV10": 7.65, "one-shot HSE06": 8.36}, {"member": "2 × (H2O taken up) on each face", "note": "A film that we count as having left this phase is 0.08 J/m² lower in r²SCAN+rVV10.", "r²SCAN+rVV10": 7.47, "one-shot HSE06": 8.17}], "agreement": {"margin": 0.05, "one-shot HSE06 against r²SCAN+rVV10": {"on_each_member's_sign": {"agree": 2, "disagree": 0}, "on_each_pair's_order": {"agree": 1, "disagree": 0}, "mean_difference": 0.705, "mean_absolute_difference_as_percent_of_the_mean_size": 9.3, "mean_absolute_difference_in_changes_between_members_as_percent_of_their_mean_size": 5.6}}}, {"quantity": "the mean surface stress, in N/m", "methods_and_checks": [{"for": ["bare"], "about": "Single points, in VASP unless another code is named, on r²SCAN+rVV10 structures that the learned potential PET-MAD searched, at 0 K with static nuclei. One-shot HSE06 is HSE06's energy and levels on r²SCAN+rVV10's orbitals, without self-consistency. It hasn't been checked against measurements. A search with twice the effort, from another seed, found a lower form, by over 0.02 J/m², in 0 of 40 bare films that keep their phase. The largest gain was 0.00 J/m², or 0% of their mean surface energy. The records give the forms so found, but a film with no such start may have missed as much."}, {"for": ["2 × (H2O taken up) on each face"], "about": "Single points, in VASP unless another code is named, on r²SCAN+rVV10 structures that the learned potential PET-MAD searched, at 0 K with static nuclei. One-shot HSE06 is HSE06's energy and levels on r²SCAN+rVV10's orbitals, without self-consistency. It hasn't been checked against measurements. A search with twice the effort, from another seed, found a lower form, by over 0.02 J/m², in 3 of 34 films with an ending or moved ions that keep their phase. The largest gain was 0.09 J/m², or 8% of their mean surface energy. The records give the forms so found, but a film with no such start may have missed as much."}], "members": [{"member": "bare", "r²SCAN+rVV10": 5.62}, {"member": "2 × (H2O taken up) on each face", "note": "A film that we count as having left this phase is 0.08 J/m² lower in r²SCAN+rVV10.", "r²SCAN+rVV10": -0.63}]}]}